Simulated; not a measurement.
{"formula": "LaCuHf2N4", "space_group": "Cmcm", "property": "point defect", "of": {"defect": "La vacancy"}, "method": {"name": "HSE06 supercell at one k-point, with the atoms held where r²SCAN left them after a search in PBEsol, and corrected for its size", "program": "VASP 6.6.1, with our DFT code for the band gap and the permittivities, and pydefect 0.10.1 for the correction"}, "notes": ["Charges from +1 to −3 were calculated, in a supercell of 80 atoms whose images lie 9.9 Å apart. There, at one mean-value k-point, away from Γ, VASP relaxed 23 defect structures with PBEsol, and then, with r²SCAN, the best at each charge that the defect held. A relaxation stops, often at its first step in the second functional, once it is predicted to gain under 4 meV more in the first or 8 meV in the second, and that gain is counted. One that runs out of steps may have up to 50 meV left. The size correction (after Kumagai and Oba) uses a static permittivity of 37 to 90 by axis, from our DFT code's perturbation theory with r²SCAN. That functional gives this crystal a direct gap of only 0.50 eV, so the permittivity is a rough one, from a coarse k-mesh that avoids the points of high symmetry.", "VASP then ran HSE06 on six of the defect's structures and on the perfect cell, with the atoms held. Those are the states that were stable in r²SCAN or might become so, and the hybrid hasn't tested any other charge. The valence-band top is the perfect cell's highest level, moved by r²SCAN's step from its k-point to the true top, and the gap of 1.0 eV is HSE06's by our DFT code. These values leave out spin–orbit coupling, which hardly changes the ground state's gap.", "At a charge of −1 or above, the vacancy's holes can bond the anions around it in many ways. So further starting structures brought those anions together, or moved one towards the empty site. The most promising new structures, if any, were also relaxed in r²SCAN, and count where it finds them clearly lower. A still lower one isn't ruled out.", "Only the nearest neighbours are listed, so longer bonds may be left out."], "caution": "Some of these results are doubtful; see the notes after them.", "values": {"host_band_gap_eV": 1.01, "stable_charges": null, "transition_levels": [{"charges": "+1/-2", "above_valence_band_eV": null, "below_conduction_band_eV": null}, {"charges": "-2/-3", "above_valence_band_eV": 0.56, "below_conduction_band_eV": 0.44}]}, "structure": {"cell": {"a": 3.302, "b": 10.955, "c": 11.208}, "sites": [["La", "4c", 0, 0.1028, 0.25], ["Cu", "4c", 0, 0.8375, 0.25], ["Hf", "8f", 0, 0.3657, 0.0556], ["N", "4a", 0, 0, 0], ["N", "4c", 0, 0.4417, 0.25], ["N", "8f", 0, 0.2634, 0.6051]], "relaxed_in": "r²SCAN", "starting_structure": "a calculated one from the Alexandria database"}, "ground_state": {"method": "r²SCAN", "program": "our DFT code", "energy_above_hull_meV_per_atom": 38, "magnetic_order": "none"}, "notes_on_the_results": {"notes": ["As the Fermi level rises through the gap, the defect's charge seems to go from +1 to −2, then −3. (+1/−2) isn't settled: at a charge of 0, a further hole may well be held like the one before it, but this method can't show by how much. The charge of +1 may not be stable at all, since the state at a charge of −1 may lie lower. (−2/−3) lies 0.56 eV above the valence-band top and 0.44 eV below the conduction-band bottom.", "Counting from the valence-band top, the study from r²SCAN's energies, in the same gap, has (+1/−2) unsettled at 0.19 eV; (−2/−3) at 0.67 eV. Not all of that study's levels are settled.", "At a charge of −3, its 6 nearest N (at first 2.42 to 2.74 Å away) move about 0.1 Å outwards, and its nearest Cu (at first 2.91 Å away) moves by under 0.05 Å on average. At a charge of −2, with one unpaired electron and 42% of the atoms' spin on one Cu, its 6 nearest N (at first 2.42 to 2.74 Å away) move about 0.15 Å outwards, and its nearest Cu (at first 2.91 Å away) moves about 0.2 Å inwards. At a charge of +1, one N atom nearby moves 1.6 Å towards the site, and then has 1 N at 1.16 Å, while one other N atom moves 1.3 Å towards the site.", "At a charge of +1, HSE06 leaves a force of 1.3 eV/Å, net of any in the perfect cell, on an atom, so that state might gain up to some tenths of an eV by relaxing.", "These further numbers aren't settled. By HSE06's own states, at +1, 0, −1, −2 and −3, (−1/−2) lies 0.22 eV inside the valence band, the metastable (0/−1) lies 0.13 eV above the valence-band top and (+1/−2) lies 0.25 eV above the valence-band top. The energy of so spread a hole depends on the cell. At its one k-point, the perfect crystal's highest filled level lies 0.27 eV below the valence-band top, and the hole gains up to 0.13 eV by exchange with itself.", "The remaining notes are on the crystal's structure and ground state.", "In r²SCAN, a gap as narrow as this crystal's is often half the real one, or less."], "on_the_method": {"known_error": "This sort of defect wasn't checked systematically, but donors' levels deeper than 0.1 eV were 0.3 eV from measured ones on average, and anion vacancies' 0.5 eV."}}, "run_times": {"this_property": ["Our DFT code, r²SCAN single point (16 atoms, 48 k-points): 12 s on 4 vCPUs (AMD EPYC).", "Our DFT code, HSE06 single point with band energies (16 atoms, 96 k-points, bands at 2 k-points): 3.9 min on 16 vCPUs (AMD EPYC).", "Our DFT code, r²SCAN single point with band energies (16 atoms, 96 k-points, bands at 4 k-points): 17 s on 4 vCPUs (AMD EPYC).", "Our DFT code, r²SCAN DFPT permittivity and Born charges with their ground state (16 atoms, 40 k-points): 3.6 min on 16 vCPUs (AMD EPYC).", "Our DFT code, r²SCAN DFPT Γ-point phonons with their ground state (16 atoms, 40 k-points): 23 min on 16 vCPUs (AMD EPYC).", "pydefect, finite-size charge corrections, 37 runs: 2 to 6 s each on 4 vCPUs, summing to 1.7 min.", "Its runs, timed or not, include those on the perfect crystal, and the semilocal search for the defect's structures."]}}